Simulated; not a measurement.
{"property": "adsorption energy", "adsorbate": "MoOCl4", "adsorbate_name": "tetrachlorooxomolybdenum", "adsorbate_formula": "Cl4MoO", "surface": "bare Ir(111)", "series": ["Adsorption of compounds of Mo on bare Ir(111), changing the ligands", "Adsorption of MoOCl4 on the close-packed faces of bare metals, changing the metal"], "definition": "The energy of the slab with one adsorbate, less those of the relaxed clean slab and the free adsorbate, so that a negative one means binding. It has no zero-point, thermal or spin–orbit term.", "method": "Plane-wave PAW DFT, with a dipole correction and Gaussian smearing of 0.2 eV, extrapolated to none. r²SCAN+rVV10 relaxed the slabs at a cutoff of 570 eV with a shifted 2×2 mesh, and their energies are single points with a shifted 3×3 mesh. rev-vdW-DF2 and vdW-DF2 each relaxed the lowest structure and its references again, with no search of its own (so a looser form may be lower in it) and with the slab scaled to its own lattice, at 510 eV (570 for vdW-DF2). The free adsorbate is in a box, at Γ with 0.01 eV of smearing. The DFT code's cutoffs are the middle of a smooth edge, and its single points have its search for lower electronic states. The slab's runs have no spin, and that with the adsorbate was tested for a magnetic state.", "slab": "The slab was cut from the bulk crystal, with 4 atomic layers. The lowest 2 are held at the bulk's places. Its cell has 64 Ir, and one adsorbate on one side, which is 0.98 per nm².", "search": "The learned potential PET-MAD with D3 and another learned potential proposed poses from 208 starts and 48 further moves. DFT took a few steps in 12 trials, and went on to relax 3. The search was for the whole molecule, and didn't look for its reactions, whose products may lie much lower. Starts were put in contact, so a barrier may lie between the gas and a structure here.", "known_errors": "Against 16 measured energies of NH₃ and small organic molecules on Cu, Ag, Au and Pt, r²SCAN+rVV10 failed our check. It missed them by 0.22 eV on average (31% of their mean), always binding too strongly, and changes between like cases by 0.22 eV (42%). The other methods' errors in the energies were 11% in rev-vdW-DF2, 34% in vdW-DF2 and 55% in RPBE (4 cases). None of those adsorbates had Cl or Mo. Against the RPA on its own structures, on Cu, Ru, Mo and TiN, r²SCAN+rVV10 bound molecules more strongly by 0.42 eV on average (44%, in 38 cases), and atoms and radicals by 0.45 eV (12%, in 17). rev-vdW-DF2 did so by 21% and 13%. In 70 random cases, two searches that were at least as thorough as this one differed by over 0.05 eV in five (by up to 1.2 eV, or about 50%), and in a sixth only one of them found a minimum with the molecule whole. So a lower structure is missed in a few per cent or more. In 25 cases, 1.3 to 2 times the area moved the energy by 0.02 eV on average (1%), and 0.19 at most. On ten metallic faces two more held layers moved CO's and O's energies by 0.06 eV on average (2%), and by 0.13 at most. ", "doubts": ["Some of these results are doubtful; see the notes after them."], "adsorption_energy_eV": {"r²SCAN+rVV10": -3.45, "rev-vdW-DF2": -2.9, "vdW-DF2": null}, "why_null": {"vdW-DF2": "It didn't keep this form in that functional. It is split into Cl3MoO (bonded to the surface's Ir) and Cl (bonded to the surface's Ir). Within the adsorbate 1 Mo–Cl bond opened."}, "agreement": "The 2 functionals agree on the sign. They span 0.55 eV, or 16% of r²SCAN+rVV10's value.", "lower_product_from_another_start": {"about": "So in r²SCAN+rVV10 the whole adsorbate is at best metastable. The barrier to this wasn't calculated and may be high, and other products may lie lower.", "binding": "It is split into Cl3MoO (bonded to the surface's Ir) and Cl (bonded to the surface's Ir). Within the adsorbate 1 Mo–Cl bond opened.", "energy_from_the_same_zero_eV": {"r²SCAN+rVV10": -3.8, "rev-vdW-DF2": -3.21, "vdW-DF2": -2.07}}, "in_r²SCAN+rVV10": {"geometry": {"about": "A bond here is a distance within 0.4 Å of the sum of two covalent radii, or 0.3 Å with H.", "binding": "Its Mo is bonded to 2 Ir of the surface; 3 of its Cl are each bonded to 1 Ir of the surface; its O is bonded to 1 Ir of the surface.", "bonds_to_the_surface": {"adsorbate Mo (which had bonds to 4 Cl and 1 O) to surface Ir": {"ang": [2.49, 2.91], "bond_index_ICOBI": [0.81, 0.29]}, "adsorbate Cl (which had bonds to 1 Mo) to surface Ir": {"ang": [2.36, 2.38, 2.39], "bond_index_ICOBI": [0.41, 0.38, 0.34]}, "adsorbate O (which had bonds to 1 Mo) to surface Ir": {"ang": [2.05], "bond_index_ICOBI": [0.37]}}, "height_of_its_lowest_O_over_the_outermost_Ir_ang": 2.09, "its_most_changed_bonds_free_and_adsorbed_ang": {"Mo–Cl": [[2.289, 2.818], [2.289, 2.573], [2.289, 2.423], [2.289, 2.292]], "Mo–O": [[1.651, 1.762]]}, "largest_move_in_the_slab_but_for_H_ang": {"Ir": 0.15}, "shortest_distance_to_its_periodic_images_ang": 6.21}, "parts_of_the_energy_eV": {"straining_the_slab": 0.31, "straining_the_adsorbate": 4.09, "between_its_periodic_images_without_the_slab": 0.0, "joining_the_two_in_those_shapes": -7.85}, "rVV10's_term_within_the_whole_eV": -0.92, "bader_charges_e": {"net_on_the_adsorbate's_atoms": -0.67, "at_its_closest_bonds_before_and_after": {"adsorbate Mo (which had bonds to 4 Cl and 1 O)": [2.39, 1.91], "adsorbate Cl (which had bonds to 1 Mo)": [-0.44, -0.45], "adsorbate O (which had bonds to 1 Mo)": [-0.65, -0.81], "surface Ir": [-0.07, -0.21]}}, "dipole_of_the_free_adsorbate_debye": 0.21, "work_function_clean_and_covered_eV": [5.63, 5.85], "d_band_centre_of_the_clean_site_from_the_fermi_level_eV": {"Ir": -2.32}, "vibrations": {"about": "Harmonic and unscaled. The slab is fixed but for atoms bonded to the adsorbate (unless 6.5 or more times as heavy as their partner), so some modes are partly the slab's. The zero-point change is with all of it fixed. The adsorbed list has only modes with over 12% of their kinetic energy on the adsorbate. Modes against the surface are rough, and those under 100 cm⁻¹ aren't listed.", "free_per_cm": [1054, 408, 406, 394, 307, 260, 259, 224, 175, 158, 157], "adsorbed_per_cm": [759, 413, 382, 307, 296, 286, 279, 230, 209, 187, 170, 147, 139, 139, 132, 130, 127, 108, 105, 101], "change_of_zero_point_energy_on_adsorption_eV": 0.02}, "other_relaxed_structures": [{"binding": "Its Mo is bonded to 3 Ir of the surface; 4 of its Cl are each bonded to 1 Ir of the surface.", "closest_bonds": ["adsorbate Mo (which had bonds to 4 Cl and 1 O) to surface Ir, 2.50 Å", "adsorbate Cl (which had bonds to 1 Mo) to surface Ir, 2.35 Å"], "energy_from_the_same_zero_eV": -3.22}], "structure": {"about": "In Å, from the slab's nearest atom, with z along the outward normal.", "cell_ang": [[10.844, 0.0, 0.0], [-5.422, 9.391, 0.0], [0.0, 0.0, 28.0]], "adsorbate": ["Mo 1.27 1.32 2.21", "O 0.12 0.00 2.05", "Cl -0.91 2.69 2.34", "Cl 3.73 2.70 2.32", "Cl 1.39 1.99 4.40", "Cl 2.98 -0.38 2.43"], "nearest_atoms_of_the_slab": ["Ir 0.00 0.00 0.00", "Ir 4.12 2.45 0.00", "Ir -1.35 2.44 0.01", "Ir 2.77 0.02 0.09", "Ir 1.39 2.46 0.00", "Ir 2.73 4.79 -0.06", "Ir 0.04 4.79 -0.07", "Ir 4.12 -2.31 -0.07", "Ir 1.39 -2.33 -0.08", "Ir -1.33 -2.30 -0.07", "Ir -2.71 0.04 -0.06", "Ir 5.49 0.05 -0.06", "Ir 5.47 4.77 -0.07", "Ir -2.69 4.78 -0.07"]}}, "as_the_other_functionals_relaxed_it": {"rev-vdW-DF2": {"lattice_longer_by_percent": 0.6, "bond_from_its_Mo_to_Ir_ang": 2.51}}, "orbital_levels_from_the_vacuum_eV": {"about": "An empty level within 1.2 eV of the vacuum is left out.", "r²SCAN+rVV10": {"free_adsorbate": {"highest_filled": -7.88, "lowest_empty": -6.22}}}, "notes_on_the_results": {"doubts": ["It counts as whole, but has 1 Mo–Cl bond stretched by over 18%, and so has gone part of the way to a reaction."]}, "runs_below": "They are those on the slab with its adsorbate, and any that ran out of memory. The references' had like inputs, and are left out with their warnings. The first steps were stopped after six on purpose, which the DFT code can call a failure.", "run_times": ["relaxations with a learned potential, and not DFT (70 atoms): 18 s on one shared H100.", "search for poses with the learned potential PET-MAD-S 1.6.0 and D3 (70 atoms): 756 s on 16 vCPUs (AMD EPYC).", "r²SCAN+rVV10 first steps from several poses in the DFT code, 4 runs (70 atoms): 366 to 830 s each on 8 vCPUs (AMD EPYC).", "r²SCAN+rVV10 relaxation, 2 runs (70 atoms): 146 to 515 s each on 8 vCPUs (AMD EPYC, Intel Xeon).", "r²SCAN+rVV10 forces at displaced structures, for vibrations, in the DFT code (70 atoms): 8,113 s on 8 vCPUs (AMD EPYC).", "r²SCAN+rVV10 single point (70 atoms): 930 s on 16 vCPUs (AMD EPYC).", "r²SCAN+rVV10 single point, 2 runs (70 atoms): 384 to 529 s each on 8 vCPUs (AMD EPYC).", "rev-vdW-DF2 relaxation, 2 runs (70 atoms): 133 to 237 s each on 8 vCPUs (AMD EPYC, Intel Xeon).", "rev-vdW-DF2 single point, 2 runs (70 atoms): 128 to 134 s each on 8 vCPUs (AMD EPYC).", "vdW-DF2 relaxation, 2 runs (70 atoms): 569 to 794 s each on 8 vCPUs (Intel Xeon).", "vdW-DF2 single point, 2 runs (70 atoms): 154 to 567 s each on 8 vCPUs (AMD EPYC, Intel Xeon)."]}